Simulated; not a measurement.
{"formula": "TlRhF5", "space_group": "C2/c", "property": "magnetic ground state among collinear orders", "method": {"name": "r²SCAN", "program": "dft", "known_error": "On insulators without a U in our tests, it told rightly whether a magnet has a net moment or is an antiferromagnet in 124 of 135, missed measured ordered moments by 0.4 μB on average, and gave an order to 9 of 22 that really have none. Its competing phases and elements may have used any of our builds. Put on one zero, their energies agreed within 0.13 meV per atom in nine of ten, but about one magnetic run in fifty ended in another state."}, "notes": ["The moments are spins alone, and a site's is that within a sphere whose radius is about 0.4 of its atom's shortest bond. That holds only a third to three quarters of a 4d or 5d ion's spin.", "A label such as F2 counts that element's sites, in the structure's order.", "The values with spin–orbit coupling rest on a further run, with no atom moved and the spins started along c. All the others leave it out.", "The magnetic orders were compared without spin–orbit coupling, which is strong on Rh, and can change which is lowest."], "caution": "Some of these results are doubtful; see the notes after them.", "values": {"magnetic_order": "antiferromagnetic", "kind_of_order_is_decided_in_this_method": true, "net_moment_μB_per_formula_unit": 0.0, "site_moments_μB": {"Rh": [0.55, -0.55], "F2": [0.06, -0.06], "F3": [0.07, -0.07]}, "with_spin_orbit": {"sizes_of_spin_moments_μB": {"Rh": 0.54}}, "without_it_on_the_same_k_points": {"sizes_of_spin_moments_μB": {"Rh": 0.55}}, "list_of_orders": [{"order": "the ground state's order (spins opposed in all of the Rh–Rh pairs at 3.73 Å, all at 6.00 Å and none at 6.04 Å)", "energy_meV_per_magnetic_atom": -3.8}, {"order": "spins opposed in half of the Rh–Rh pairs at 3.73 Å, all at 6.00 Å and half at 6.04 Å", "energy_meV_per_magnetic_atom": -3.0}, {"order": "spins opposed in all of the Rh–Rh pairs at 3.73 Å, half at 6.00 Å and half at 6.04 Å", "energy_meV_per_magnetic_atom": -2.2}, {"order": "spins opposed in none of the Rh–Rh pairs at 3.73 Å, all at 6.00 Å and all at 6.04 Å", "energy_meV_per_magnetic_atom": -2.1}, {"order": "parallel spins", "energy_meV_per_magnetic_atom": 0}]}, "structure": {"cell": {"a": 9.399, "b": 7.408, "c": 7.462, "beta": 112.45}, "sites": [["Tl", "4e", 0, 0.4831, 0.25], ["Rh", "4a", 0, 0, 0], ["F", "4e", 0, 0.0926, 0.25], ["F", "8f", 0.0807, 0.2302, 0.9777], ["F", "8f", 0.2009, 0.0936, 0.6262]], "relaxed_in": "r²SCAN", "starting_structure": "a calculated one from the Alexandria database"}, "ground_state": {"method": "r²SCAN", "program": "dft", "energy_above_hull_meV_per_atom": 95}, "notes_on_the_results": {"notes": ["By their coarse meshes of k-points, the list's energies can be several meV off.", "Spins are opposed in all of the Rh–Rh pairs at 3.73 Å. The spins form alternating (1 0 −1) layers, 3.4 Å apart.", "This is the lowest state found from 11 collinear starts. The list's distances and energies, per Rh, are from rougher runs with fewer k-points, on the structure relaxed from parallel spins. With the two compared states relaxed and with the full k-points, this state lies 3.9 meV per Rh below parallel spins. The list leaves out further states, from −1.8 up.", "Without a U, the gap in r²SCAN of a compound with moments on an open d shell can be several times too narrow."]}}